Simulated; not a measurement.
{"series": "Loss of an alkene from X in GeX2, in the gas", "what_changes": "the ligand X", "about": "These values are gathered from the members' own records, and the series may have further members that aren't given here. A pair of members is compared in the methods that have both. The methods disagree on it if two put it in opposite orders, each by more than any stated margin, and it's otherwise too close to tell if one is within that margin. Signs are counted likewise. A percentage is null where the mean size is within the margin. Agreement between methods doesn't show that they're right.", "quantities": [{"quantity": "the reaction's enthalpy at 298 K, in kJ/mol", "methods_and_checks": ["Single points, in Gaussian bases, on PBE0-D3(BJ) structures, with shared vibrational and spin–orbit terms. CCSD(T) is in a triple-zeta basis, with MP2's correction to quadruple zeta. A member may never have been made. The check that follows covers only the members that are marked as within it. On 16 measured enthalpies of reductive elimination (of H2, CH4, SiH4 or a halogen, mostly from groups 13 and 14), ωB97M-V is off by a mean of 11 kJ/mol (3.7%), and passes the marks that were set beforehand."], "members": [{"member": "Ge(NEtMe)2 (X = NEtMe, ethylmethylamido)", "ωB97M-V": 67.9, "PBE0-D3(BJ)": 81.6, "r²SCAN-D4": 73.8, "ωB97M(2)": 71.6, "CCSD(T)": 67.1}, {"member": "Ge(NEt2)2 (X = NEt2, diethylamido)", "ωB97M-V": 56.0, "PBE0-D3(BJ)": 69.5, "r²SCAN-D4": 61.0, "ωB97M(2)": 59.3, "CCSD(T)": 55.4}, {"member": "Ge(OEt)2 (X = OEt, ethoxo)", "ωB97M-V": 54.4, "PBE0-D3(BJ)": 67.1, "r²SCAN-D4": 61.7, "ωB97M(2)": 56.8, "CCSD(T)": 51.4}, {"member": "Ge(OiPr)2 (X = OiPr, isopropoxo)", "ωB97M-V": 59.7, "PBE0-D3(BJ)": 68.0, "r²SCAN-D4": 64.6, "ωB97M(2)": 63.0, "CCSD(T)": 58.8}, {"member": "Ge(OtBu)2 (X = OtBu, tert-butoxo)", "ωB97M-V": 55.6, "PBE0-D3(BJ)": 59.7, "r²SCAN-D4": 57.2, "ωB97M(2)": 58.6, "CCSD(T)": 55.7}], "agreement": {"margin": 4.0, "all methods": {"on_each_member's_sign": {"agree": 5, "disagree": 0}, "on_each_pair's_order": {"agree": 4, "disagree": 1, "too_close_to_tell": 5}}, "PBE0-D3(BJ) against ωB97M-V": {"on_each_member's_sign": {"agree": 5, "disagree": 0}, "on_each_pair's_order": {"agree": 5, "disagree": 0, "too_close_to_tell": 5}, "mean_difference": 10.5, "mean_absolute_difference_as_percent_of_the_mean_size": 17.8, "mean_absolute_difference_in_changes_between_members_as_percent_of_their_mean_size": 78.5}, "r²SCAN-D4 against ωB97M-V": {"on_each_member's_sign": {"agree": 5, "disagree": 0}, "on_each_pair's_order": {"agree": 5, "disagree": 0, "too_close_to_tell": 5}, "mean_difference": 4.94, "mean_absolute_difference_as_percent_of_the_mean_size": 8.4, "mean_absolute_difference_in_changes_between_members_as_percent_of_their_mean_size": 39.9}, "ωB97M(2) against ωB97M-V": {"on_each_member's_sign": {"agree": 5, "disagree": 0}, "on_each_pair's_order": {"agree": 6, "disagree": 0, "too_close_to_tell": 4}, "mean_difference": 3.14, "mean_absolute_difference_as_percent_of_the_mean_size": 5.3, "mean_absolute_difference_in_changes_between_members_as_percent_of_their_mean_size": 9.3}, "CCSD(T) against ωB97M-V": {"on_each_member's_sign": {"agree": 5, "disagree": 0}, "on_each_pair's_order": {"agree": 5, "disagree": 0, "too_close_to_tell": 5}, "mean_difference": -1.04, "mean_absolute_difference_as_percent_of_the_mean_size": 1.8, "mean_absolute_difference_in_changes_between_members_as_percent_of_their_mean_size": 20.9}}}, {"quantity": "the saddle point's enthalpy over the separate reactants at 298 K, in kJ/mol", "methods_and_checks": ["Single points, in Gaussian bases, on PBE0-D3(BJ) structures, with shared vibrational and spin–orbit terms. CCSD(T) is in a triple-zeta basis, with MP2's correction to quadruple zeta. A member may never have been made. The check that follows covers only the members that are marked as within it. A check on 9 measured activation energies (of β-hydride elimination from alkyls of B, Al and Ga, and of the decay of SiH4, Si2H6 and GeH4) missed its marks, as only 5 gave a saddle in PBE0. With ωB97M-V added for such saddles, 9 of the same cases give one, and ωB97M-V is off by a mean of 10 kJ/mol (6.3%), and most on Si2H6, whose saddle lies under its products. Its changes between like molecules are 83% off, and too few are clear for a verdict."], "members": [{"member": "Ge(NEtMe)2 (X = NEtMe, ethylmethylamido)", "ωB97M-V": 283.5, "PBE0-D3(BJ)": 274.4, "r²SCAN-D4": 267.0, "ωB97M(2)": 284.7, "CCSD(T)": 280.7}, {"member": "Ge(NEt2)2 (X = NEt2, diethylamido)", "ωB97M-V": 266.0, "PBE0-D3(BJ)": 259.6, "r²SCAN-D4": 254.6, "ωB97M(2)": 267.6, "CCSD(T)": 264.4}, {"member": "Ge(OEt)2 (X = OEt, ethoxo)", "ωB97M-V": 264.4, "PBE0-D3(BJ)": 259.2, "r²SCAN-D4": 244.7, "ωB97M(2)": 264.4, "CCSD(T)": 266.4}, {"member": "Ge(OiPr)2 (X = OiPr, isopropoxo)", "ωB97M-V": 253.9, "PBE0-D3(BJ)": 246.1, "r²SCAN-D4": 230.6, "ωB97M(2)": 253.6, "CCSD(T)": 257.5}, {"member": "Ge(OtBu)2 (X = OtBu, tert-butoxo)", "ωB97M-V": 233.6, "PBE0-D3(BJ)": 225.2, "r²SCAN-D4": 208.5, "ωB97M(2)": 233.5, "CCSD(T)": 239.6}], "agreement": {"margin": 4.0, "all methods": {"on_each_member's_sign": {"agree": 5, "disagree": 0}, "on_each_pair's_order": {"agree": 9, "disagree": 0, "too_close_to_tell": 1}}, "PBE0-D3(BJ) against ωB97M-V": {"on_each_member's_sign": {"agree": 5, "disagree": 0}, "on_each_pair's_order": {"agree": 9, "disagree": 0, "too_close_to_tell": 1}, "mean_difference": -7.38, "mean_absolute_difference_as_percent_of_the_mean_size": 2.8, "mean_absolute_difference_in_changes_between_members_as_percent_of_their_mean_size": 8.8}, "r²SCAN-D4 against ωB97M-V": {"on_each_member's_sign": {"agree": 5, "disagree": 0}, "on_each_pair's_order": {"agree": 9, "disagree": 0, "too_close_to_tell": 1}, "mean_difference": -19.2, "mean_absolute_difference_as_percent_of_the_mean_size": 7.4, "mean_absolute_difference_in_changes_between_members_as_percent_of_their_mean_size": 30.6}, "ωB97M(2) against ωB97M-V": {"on_each_member's_sign": {"agree": 5, "disagree": 0}, "on_each_pair's_order": {"agree": 9, "disagree": 0, "too_close_to_tell": 1}, "mean_difference": 0.48, "mean_absolute_difference_as_percent_of_the_mean_size": 0.2, "mean_absolute_difference_in_changes_between_members_as_percent_of_their_mean_size": 4.6}, "CCSD(T) against ωB97M-V": {"on_each_member's_sign": {"agree": 5, "disagree": 0}, "on_each_pair's_order": {"agree": 9, "disagree": 0, "too_close_to_tell": 1}, "mean_difference": 1.44, "mean_absolute_difference_as_percent_of_the_mean_size": 1.2, "mean_absolute_difference_in_changes_between_members_as_percent_of_their_mean_size": 20.4}}}]}